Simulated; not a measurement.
{"formula": "HfNi2Si2", "space_group": "I4/mmm", "property": "surface energy and work function", "of": {"face": "(1 0 3)", "termination": "Ni, with Si at 0.27 Å beneath it as cut"}, "method": {"name": "r²SCAN on a slab", "program": "dft", "known_error": "In our r²SCAN tests, work functions were 0.2 eV too low on average and up to 0.7 (37 faces of 16 crystals), and five elements' mean surface energies within 21% of measurement; compounds' are untested."}, "notes": ["The slab has no spin, so any moment that Ni would take up at the face is left out.", "The surface stress is rough: in our test on one face of a metal, it went from 0.8 to 1.9 N/m with the mesh and the thickness.", "The cut breaks 21.8 Hf–Ni (3.04 Å), 14.6 Hf–Si (2.88 Å), 7.3 Ni–Ni (2.64 Å), 7.3 Ni–Si (2.24 Å), 3.6 Hf–Hf (3.73 Å) and 3.6 Si–Si (2.30 Å) bonds per nm², for the two new faces together.", "The slab is bare and stoichiometric. A learned potential (PET-OMat) chose its cut and starting positions, from which r²SCAN relaxed it. A reconstruction may have been missed, and no other thickness was tried.", "The values leave out spin–orbit coupling."], "values": {"surface_energy_J_per_m2": 1.79, "work_function_eV": 4.5, "tensile_surface_stress_averaged_over_directions_N_per_m": 1.8, "outer_atoms_move_out_from_slab_middle_A": {"Ni": -0.28}}, "structure": {"cell": {"a": 3.727, "c": 9.607}, "sites": [["Hf", "2a", 0, 0, 0], ["Ni", "4d", 0, 0.5, 0.25], ["Si", "4e", 0, 0, 0.3802]], "relaxed_in": "r²SCAN", "starting_structure": "a calculated one from the Materials Project", "slab": {"atoms": 30, "thickness_A": 14.6, "surface_cell": {"a": 3.73, "b": 7.6, "gamma": 104.2}}}, "ground_state": {"method": "r²SCAN", "program": "dft", "energy_above_hull_meV_per_atom": 0, "magnetic_order": "none"}, "run_times": {"this_property": ["The learned potential PET-OMat, first guess at the structure, which DFT may not use (5 atoms): 7 s on 4 vCPUs (Intel Xeon).", "The learned potential PET-OMat, screening and relaxations of candidate slabs, 3 runs (at most 112 atoms): from 28 s (1 face) to 98 s (13 faces) on 16 vCPUs, summing to 2.6 min.", "r²SCAN relaxation in a fixed cell, 5 runs (cell with vacuum, 5 steps): from 16 s (15 atoms, 100 k-points) to 96 s (50 atoms, 40 k-points) on 16 vCPUs (AMD EPYC), summing to 4.4 min.", "r²SCAN single point, 5 runs: from 33 s (10 atoms, 1,680 k-points) to 1.8 min (50 atoms, 90 k-points, cell with vacuum) on 16 vCPUs (AMD EPYC), summing to 5.8 min.", "r²SCAN single point, 5 runs: from 43 s (5 atoms, 3,150 k-points) to 93 s (10 atoms, 1,710 k-points) on 4 vCPUs, summing to 5.9 min.", "Together these used 3.8 vCPU-hours.", "These runs were for 5 cuts of its faces together."]}}